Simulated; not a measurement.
{"formula": "LaPd2H3", "space_group": "Cc", "property": "electric field gradients and quadrupole couplings", "method": {"name": "r²SCAN", "program": "dft", "known_error": "In our tests on 74 crystals, 83 quadrupole couplings of various elements lay typically 10% from the measured ones, and within 25% four times in five, though small ones can be far off."}, "notes": ["The gradients are for atoms at rest. Vzz is the tensor's principal value of largest size. A coupling is the size of eQVzz/h, for the isotope's tabulated quadrupole moment Q (Stone, IAEA, INDC(NDS)-0833, 2021). A site's number counts its element's sites in the structure's order.", "Our tests had no ²H."], "caution": "Some of these results are doubtful; see the notes after them.", "values": {"sites": {"La": {"Vzz_1e21_V_per_m2": -10.3, "asymmetry": 0.93, "Vzz_axis": "at 49° to the line to its nearest atom, an H", "isotope": "139La", "quadrupole_coupling_size_MHz": 51.2, "highest_NQR_line_MHz": 9.96}, "Pd1": {"Vzz_1e21_V_per_m2": null}, "Pd2": {"Vzz_1e21_V_per_m2": null}, "H1": {"Vzz_1e21_V_per_m2": 0.33, "asymmetry": 0.94, "isotope": "2H", "quadrupole_coupling_size_MHz": 0.023, "highest_NQR_line_MHz": 0.023}, "H2": {"Vzz_1e21_V_per_m2": -0.34, "asymmetry": 0.61, "isotope": "2H", "quadrupole_coupling_size_MHz": 0.024, "highest_NQR_line_MHz": 0.021}, "H3": {"Vzz_1e21_V_per_m2": -0.34, "asymmetry": 0.96, "isotope": "2H", "quadrupole_coupling_size_MHz": 0.023, "highest_NQR_line_MHz": 0.023}}}, "structure": {"cell": {"a": 7.277, "b": 8.329, "c": 5.312, "beta": 100.07}, "sites": [["La", "4a", 0, 0.1962, 0], ["Pd", "4a", 0.179, 0.4709, 0.662], ["Pd", "4a", 0.3126, 0.0326, 0.7975], ["H", "4a", 0.1829, 0.0994, 0.4961], ["H", "4a", 0.3159, 0.4218, 0.974], ["H", "4a", 0.4449, 0.1258, 0.0837]], "relaxed_in": "r²SCAN", "starting_structure": "a calculated one from the Alexandria database"}, "ground_state": {"method": "r²SCAN", "program": "dft", "energy_above_hull_meV_per_atom": 54, "magnetic_order": "none"}, "notes_on_the_results": {"notes": ["In 10²¹ V/m², Vzz comes out as +21.4 (asymmetry 0.39) at Pd1 and −10.5 (asymmetry 0.79) at Pd2. That isn't given as a value, since it's what is left of large parts that cancel, on which our codes have disagreed.", "Where the asymmetry is near 1, Vzz's sign and axis say little.", "The remaining notes are on the crystal's structure and ground state.", "Started from a learned potential's guess instead, DFT relaxes the crystal into another form, with space group Imma and 13.04 Å³ per atom, which is 30 meV per atom lower, and which the energy above the hull doesn't count.", "At its size, the gap in r²SCAN is typically 20 to 40% too narrow, by our tests, and can be under half the real one."]}, "run_times": {"this_property": ["r²SCAN single point with electric field gradients (12 atoms, 250 k-points): 32 s on 4 vCPUs (Intel Xeon)."]}}